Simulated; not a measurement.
{"material": "amorphous Ta₄₄Si₃₇Hf₁₉ oxide", "nominal_atomic_percent": {"Hf": 5.9, "O": 68.94, "Si": 11.49, "Ta": 13.66}, "how_its_cells_were_made": "The learned potential PET-MAD-S 1.6 cooled 6 melts of about 102 atoms (starting temperature 4400 to 4500 K) at 97 to 99 K/ps, with its pressure corrected to DFT's, to 45% of their starting temperature, and then to 300 K in a few ps. VASP, in r²SCAN+rVV10 without spin, then relaxed each glass's atoms and volume at 0 K. Springs kept the hot anions from pairing. So fast a quench leaves more disorder than a real glass has, and the composition may really crystallise or unmix.", "cell": "Number 5 of 6. One cell's values scatter about the glass's.", "atoms_in_the_cell": {"Hf": 6, "O": 71, "Si": 12, "Ta": 14}, "structure": {"method": "A learned potential's quench, last relaxed in r²SCAN+rVV10 by our DFT code.", "cubic_cell_side_angstrom": 11.287, "positions_angstrom": {"Hf": [[3.63, 6.88, 6.98], [3.69, 7.03, 0.6], [1.02, 8.85, 0.48], [10.24, 6.8, 5.59], [8.62, 3.6, 3.56], [8.46, 6.15, 8.76]], "O": [[2.5, 1.95, 1.84], [7.85, 9.03, 11.16], [1.3, 0.42, 7.59], [5.28, 9.28, 9.57], [4.82, 0.8, 2.56], [3.53, 10.94, 8.57], [9.05, 11.03, 4.32], [1.65, 7.24, 1.38], [2.46, 8.46, 7.66], [4.87, 5.29, 7.68], [7.5, 11.03, 8.98], [1.15, 10.08, 5.66], [6.6, 7.63, 4.68], [8.46, 9.25, 2.44], [5.49, 5.52, 3.68], [2.82, 0.1, 3.9], [0.73, 8.07, 9.96], [7.66, 4.38, 8.6], [10.9, 2.63, 7.5], [7.07, 2.13, 9.82], [0.11, 5.35, 6.76], [7.21, 4.27, 2.19], [9.94, 1.7, 9.72], [3.85, 7.22, 2.62], [9.08, 8.42, 4.99], [4.76, 6.76, 9.99], [2.12, 8.83, 3.42], [10.4, 6.04, 9.18], [5.31, 9.33, 3.37], [3.53, 3.42, 8.54], [5.28, 2.73, 6.63], [9.63, 7.28, 0.86], [4.76, 3.35, 1.94], [3.6, 2.66, 4.11], [9.57, 11.18, 7.33], [8.26, 0.43, 0.13], [7.31, 7.84, 8.54], [2.98, 5.25, 11.12], [9.8, 2.3, 5.0], [10.3, 9.78, 0.58], [8.3, 4.13, 11.13], [5.58, 0.25, 10.83], [1.18, 3.27, 5.02], [9.62, 4.81, 5.01], [11.16, 10.87, 9.75], [10.86, 9.39, 3.33], [5.65, 4.16, 10.32], [7.57, 6.44, 10.6], [5.87, 0.69, 5.02], [3.01, 9.03, 11.15], [0.11, 0.75, 3.63], [2.85, 7.01, 5.23], [2.68, 0.49, 10.99], [2.41, 4.99, 3.47], [9.13, 1.89, 2.67], [5.3, 7.88, 6.89], [2.37, 6.02, 8.46], [8.42, 6.6, 6.73], [5.49, 8.19, 0.85], [7.49, 1.35, 6.85], [0.24, 1.37, 0.71], [11.11, 7.85, 7.11], [3.93, 10.3, 5.88], [9.67, 4.83, 2.24], [1.47, 10.61, 1.61], [0.24, 6.79, 4.1], [5.29, 5.79, 1.23], [7.1, 3.03, 4.74], [7.35, 9.93, 6.6], [3.28, 4.41, 5.99], [7.45, 6.84, 2.18]], "Si": [[3.92, 2.14, 2.59], [9.02, 8.79, 0.98], [2.64, 3.86, 4.58], [4.28, 3.84, 7.15], [7.92, 11.21, 7.43], [7.07, 0.61, 10.3], [6.45, 2.0, 5.77], [7.2, 3.7, 10.0], [5.61, 4.65, 2.31], [9.86, 1.09, 3.88], [1.76, 0.81, 0.99], [9.33, 9.5, 3.8]], "Ta": [[6.39, 8.03, 10.42], [7.1, 8.07, 6.45], [5.78, 7.37, 2.94], [4.02, 10.55, 10.27], [1.19, 10.42, 3.81], [0.62, 6.91, 8.5], [2.51, 10.22, 7.03], [10.9, 0.83, 8.24], [4.66, 10.89, 4.08], [2.03, 6.93, 3.52], [10.94, 3.69, 5.97], [4.07, 4.94, 9.68], [8.48, 5.63, 1.11], [10.15, 0.46, 11.11]]}}, "density": {"method": "The volume that VASP's r²SCAN+rVV10 gave after the learned potential's quench.", "known_error": "It was 4% from the measured density (root mean square) in 45 oxide glasses and dense films.", "g_per_cm3": 5.86}, "thermal_conductivity": {"method": "Calculated by the harmonic theory of Allen and Feldman, in r²SCAN+rVV10 without spin, by our plane-wave PAW DFT code. That relaxed the cell's atoms again at its volume, to 0.003 eV/Å, and found its force constants by perturbation theory, at 500 eV and Γ. They were interpolated to 4×4×4 wavevectors, with the long-ranged forces of the Born charges. A mode's diffusivity sums its couplings to the others by the heat flux, and we gave that sum's delta function a Gaussian's standard deviation of 1.2 meV, which is four spacings of the lower half of the modes. The modes have Bose–Einstein statistics, and the structure is frozen at every temperature. Anharmonicity, the long free paths of sound waves, any electrons' heat and a film's interfaces are left out.", "known_error": "It usually reads low, and it failed its check on films. For about 55 bulk oxide glasses at room temperature, it gave a median 0.8 of the measured value, and 0.65 to 1.1 for eight in ten. About a quarter of those were measured as diffusivities, which we multiplied by our own heat capacities. For 19 oxide and nitride films the median was 0.8 too, but that range was 0.5 to 1.6, and it predicted the changes between one laboratory's films no better than assuming none. In–Zn and In–Ga–Zn oxides read 0.45 to 0.75, and no oxide of Hf or Zr could be checked. Other temperatures are nearly unchecked, and the cold values can be much lower still, as Si₃N₄'s was at 100 K.", "cautions": ["Some of these results are doubtful; see the notes after them."], "at_300_k_w_per_m_k": 0.599, "along_x_y_and_z_at_300_k_w_per_m_k": [0.568, 0.619, 0.608], "by_temperature_w_per_m_k": {"100 K": 0.313, "150 K": 0.419, "200 K": 0.497, "250 K": 0.554, "300 K": 0.599, "400 K": 0.659, "500 K": 0.696, "600 K": 0.72}, "notes_on_the_results": {"cautions": ["In this cell, some interpolated modes away from Γ are imaginary, and are left out."]}}, "dielectric_response": {"method": "Perturbation theory in r²SCAN+rVV10 by our DFT code, on a shifted 2×2×2 mesh, with the ions' part from the harmonic modes at Γ. One soft mode can dominate that part in a cell.", "known_error": "These weren't themselves checked against measurements. In 356 oxide cells both constants were a median 2% above those of a method in VASP, whose static constant erred by about 25% against measured oxides. That one was 1.6 to 1.8 times too high for five of nine films with much La or Zr, and only 0.4 to 0.6 of the four highest measured constants, those of Nb₂O₅, SrTa₂O₆, LaLuO₃ and a bismuth borate.", "electronic_dielectric_constant": 3.38, "static_dielectric_constant": 11.8, "mean_born_charges_e": {"Hf": 4.63, "O": -2.13, "Si": 3.68, "Ta": 5.65}}, "run_times": ["r²SCAN+rVV10 relaxation, perturbation theory with a field and Allen–Feldman sums in our DFT code (103 atoms): 631 s on 16 vCPUs (AMD EPYC)."]}